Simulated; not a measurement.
{"formula": "CdSnAsP", "space_group": "I2_12_12_1", "property": "point defect", "of": {"defect": "P vacancy"}, "method": {"name": "HSE06 supercell at one k-point, with the atoms held where r²SCAN+rVV10 left them after a search in PBEsol, and corrected for its size", "program": "VASP 6.6.1, with our DFT code for the band gap and the permittivities, and pydefect 0.10.1 for the correction", "known_error": "Seven anion vacancies' levels were 0.5 eV from measured ones on average."}, "notes": ["Charges from +3 to −1 were calculated, in a supercell of 48 atoms whose images lie 11.2 Å apart. There, at one mean-value k-point, away from Γ, VASP relaxed twelve defect structures with PBEsol, and then, with r²SCAN+rVV10, the best at each charge that the defect held. A relaxation stops, often at its first step in the second functional, once it is predicted to gain under 4 meV more in the first or 8 meV in the second, and that gain is counted. One that runs out of steps may have up to 50 meV left. The size correction (after Kumagai and Oba) uses a static permittivity of 13.5 to 14.3 by axis, from our DFT code's perturbation theory with r²SCAN. That functional gives this crystal a direct gap of only 0.42 eV, so the permittivity is a rough one, from a coarse k-mesh that avoids the points of high symmetry."], "caution": "Some of these results are doubtful; see the notes after them.", "structure": {"cell": {"a": 5.967, "b": 6.04, "c": 11.78}, "sites": [["Cd", "4c", 0, 0.25, 0.1157], ["Sn", "4c", 0, 0.25, 0.6237], ["As", "4a", 0.2479, 0, 0.25], ["P", "4b", 0.25, 0.5122, 0]], "relaxed_in": "r²SCAN+rVV10", "starting_structure": "a calculated one, made by putting other elements into a structure from the Materials Project or the Crystallography Open Database and relaxing it with the learned potential PET-OMat"}, "values": {"host_band_gap_eV": 0.75, "stable_charges": null, "transition_levels": [{"charges": "+1/0", "above_valence_band_eV": null, "below_conduction_band_eV": null}, {"charges": "0/-1", "above_valence_band_eV": null, "below_conduction_band_eV": null}]}, "ground_state": {"method": "r²SCAN+rVV10", "program": "our DFT code", "energy_above_hull_meV_per_atom": 4, "magnetic_order": "none"}, "notes_on_the_results": {"notes": ["VASP then ran HSE06 on three of the defect's structures and on the perfect cell, with the atoms held. Those are the states that were stable in r²SCAN or might become so, and the hybrid hasn't tested any other charge. The valence-band top is the perfect cell's highest level, moved by r²SCAN's step from its k-point to the true top, and the gap of 0.7 eV is HSE06's by our DFT code. These values leave out spin–orbit coupling, which narrows the ground state's gap by 0.04 eV.", "A carrier is widely spread in the hybrid. In so small a cell its exchange with itself and the size correction then make its level too deep, so that isn't settled. In our tests such acceptors came out 0.15 to 0.35 eV deeper than measured.", "As the Fermi level rises through the gap, the defect's charge seems to go from +1 to 0, then −1. (+1/0) isn't settled, and came out 0.38 eV above the valence-band top and 0.37 eV below the conduction-band bottom. (0/−1) isn't settled, and came out 0.61 eV above the valence-band top and 0.14 eV below the conduction-band bottom.", "Counting from the valence-band top, the study from r²SCAN+rVV10's energies, in the same gap, has (0/−1) at 0.36 eV.", "At a charge of +1, its 2 nearest Sn (at first 2.53 Å away) move about 0.4 Å inwards, and its 2 nearest Cd (at first 2.57 Å away) move about 0.45 Å outwards. At a charge of 0, with one unpaired electron and 61% of the atoms' spin on two Sn and two As, its 2 nearest Sn (at first 2.53 Å away) move about 0.45 Å inwards, and its 2 nearest Cd (at first 2.57 Å away) move about 0.35 Å outwards. At a charge of −1, its 2 nearest Sn (at first 2.53 Å away) move about 0.45 Å inwards, and its 2 nearest Cd (at first 2.57 Å away) move about 0.05 Å outwards.", "At a charge of +1 a carrier has a wide orbital, which in so small a cell gains up to 0.10 eV too much by exchange with itself, so it may be bound that much less.", "Another form of this crystal is 2 meV per atom lower, so this one may be unstable to a distortion that this supercell can't hold.", "The remaining notes are on the crystal's structure and ground state.", "In r²SCAN+rVV10, a gap as narrow as this crystal's is often half the real one, or less."]}, "run_times": {"this_property": ["Our DFT code, r²SCAN single point, 2 runs (8 atoms): 11 s (48 k-points) and 15 s (200 k-points) on 4 vCPUs (AMD EPYC).", "Our DFT code, r²SCAN single point with band energies (8 atoms, 135 k-points, bands at 115 k-points): 12 s on 16 vCPUs (AMD EPYC).", "Our DFT code, r²SCAN single point with band energies, 2 runs (8 atoms, bands at 4 k-points): 9 s (5×5×5 k-mesh) and 16 s (135 k-points) on 4 vCPUs (AMD EPYC).", "Our DFT code, HSE06 single point (8 atoms, 75 k-points): 52 s on 16 vCPUs (AMD EPYC).", "Our DFT code, r²SCAN DFPT permittivity and Born charges with their ground state (8 atoms, 48 k-points): 4.8 min on 4 vCPUs (AMD EPYC).", "Our DFT code, r²SCAN DFPT Γ-point phonons with their ground state (8 atoms, 48 k-points): 12 min on 16 vCPUs (AMD EPYC).", "pydefect, finite-size charge corrections, 13 runs: 2 to 3 s each on 4 vCPUs (AMD EPYC), summing to 28 s.", "Its runs, timed or not, include those on the perfect crystal, and the semilocal search for the defect's structures."]}}